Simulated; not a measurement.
{"compound": "La(C9H15O2)3(phen)", "formula": "C39H53LaN2O6", "g_per_mol": 784.8, "ligands_with_charges_guessed_from_their_bond_lengths": {"C9H15O2": "CC(C)C(=O)C=C([O-])C(C)C, bound by 2 O in the start", "phen": "c1cnc2c(c1)ccc1cccnc12, bound by 2 N in the start"}, "crystal": "This packing is hypothetical. The start is the measured structure of Dy(C9H15O2)3(phen) (at 293 K, Shi et al., 2017, doi:10.1039/C7RA09711E; COD 7229401), with its Dy replaced by La. A real crystal of the compound, if there is one, may pack or join in another way, which would probably make it less volatile. As it's used here, it's in P2_1/c and is made of molecules, with 4 C39H53LaN2O6 in a primitive cell.", "method": "Plane-wave PAW DFT in VASP 6.6.1, at 520 eV, without spin–orbit coupling. rev-vdW-DF2 relaxed the crystal, with its cell and in its starting symmetry unless a mode at Γ proved clearly unstable, and the free molecule. r²SCAN-D4, r²SCAN+rVV10 and, in all but the dearest crystals, PBE0-D4 are single points on those structures. The compound is taken to stay this crystal and to evaporate whole: melting, other crystal forms, the loss of a ligand and decomposition weren't calculated, so a value doesn't show that it can be sublimed. Each molecule is in a cube that keeps it over 9 Å from its images, with a dipole correction. The crystal's k-mesh is 2×2×1 for its energies, in a primitive cell of 12.6×13.0×24.5 Å, and repeats over at least 10.5 Å for its relaxation. This crystal has no PBE0-D4, as it would probably have taken over 10 hours on the one machine of 32 CPUs that a run has. No larger or smaller molecule was tried in the vapour. Its vibrations weren't calculated, so it has no vapour pressure, and the crystal's stability is untested.", "known_errors": ["In a check against measurements, rev-vdW-DF2 met our marks for enthalpies and temperatures, but missed our mark for changes between like compounds. They're mostly halides, carbonyls, cyclopentadienyls and β-diketonates, with no amide or alkoxide. Some vibrations, single points and gases' shapes were redone after its first scores.", "On 69 measured crystals the enthalpy's mean error was 13% in rev-vdW-DF2, 13% in r²SCAN-D4, 19% in r²SCAN+rVV10 and 11% in PBE0-D4, with biases of +8%, +3%, +17% and +3%. Part of that is the measurements', as two of one compound differ by 13% on average, in the 39 that have several. In rev-vdW-DF2 the change between 92 like pairs was off by 14 kJ/mol (81% of its mean size), with the right sign in 40 of the 53 changes of 10 kJ/mol or more.", "On 29, the kelvins at which a measured pressure is reached were off by 8%, 12%, 8% and 12%, in that order of methods, and the pressures by a mean 1.0, 1.6, 1.0 and 1.7 powers of ten. For the 16 metal-organics, hypothetical packings included, log10 of the calculated pressure over the measured one averaged +1.2, +1.9, +0.1 and +2.4, and 9 M(acac)3's entropies of sublimation were 12 to 20% too high, which r²SCAN+rVV10's high enthalpies offset.", "Hypothetical packings were off by 24% in 25 enthalpies and 15% in 6 temperatures, in rev-vdW-DF2. The worst temperature, ZrBr4's, was off by -44%.", "A second DFT program, our DFT code, repeated 44 early crystals' static energies on the same structures. It differed by a mean 1.5% in r²SCAN+rVV10, but was always lower in rev-vdW-DF2: by 4 to 7% for compounds with carbon, and by up to 18% for halides.", "In small crystals, 680 eV (six tested) or finer grids (five) moved the static energies by 0.6% at most. Another 3 Å on the least vacuum and the mesh's least repeat (eleven) moved them by up to 0.3%, or 2% in SbI3. A larger cell for the vibrations moved six crystals' entropies by up to 1.6%, and their lowest optical modes by up to 7%, but in 39 whose first cell had forces of over 0.04 eV/Å it moved the entropy by up to 6%, and in 17 of those a low mode by 10 to 58%. ", "For a random 30 early molecules of over 35 atoms, a longer search of the gas's shapes, from another seed, gained at most 0.6 kJ/mol (0.3% of the static energy). "], "spin": {"net_unpaired_electrons": "0", "about": "No other spin of the crystal's own molecule was calculated."}, "sublimation": [{"change": "La(C9H15O2)3(phen), crystal → La(C9H15O2)3(phen), gas", "static_energy_kJ_per_mol": {"rev-vdW-DF2": 199.2, "r²SCAN-D4": 179.3, "r²SCAN+rVV10": 206.1, "range": "26.8 kJ/mol, 14% of their mean size"}, "enthalpy_at_298_K_kJ_per_mol_guessed_as_2RT_less": {"rev-vdW-DF2": 194.3, "r²SCAN-D4": 174.3, "r²SCAN+rVV10": 201.1, "range": "26.8 kJ/mol, 14% of their mean size"}}], "parts_of_the_first_static_energy_kJ_per_mol": {"parting_the_rigid_molecules_in_rev-vdW-DF2": 223.0, "their_relaxing_in_the_gas_in_rev-vdW-DF2": -23.8, "the_D4_term_of_r²SCAN-D4": 129.9}, "in_rev-vdW-DF2": {"mean_bonds_Å": {"relaxed_crystal": {"La–O": 2.453, "La–N": 2.728}, "gas": {"La–O": 2.452, "La–N": 2.748}}, "crystal": {"density_g_per_cm3": 1.326, "short_contacts_between_molecules_Å": {"H···H": 2.13, "C···C": 3.27, "C···H": 2.73}, "space_group": "P2_1/c", "hall_symbol": "-P 2ybc", "cell_Å_and_degrees": [12.564, 24.538, 16.188, 90.0, 128.031, 90.0], "fractional_sites": "La 0.0139 0.8694 0.1884; O 0.0436 0.9671 0.1818; O 0.8030 0.9093 0.0405; O 0.9240 0.8977 0.2814; O 0.2020 0.8814 0.3757; O 0.1316 0.7797 0.2326; O 0.8641 0.7951 0.1543; N 0.9584 0.8199 0.0152; N 0.1889 0.8803 0.1426; C 0.1692 0.7609 0.9476; C 0.2802 0.7939 0.0054; C 0.9371 0.7375 0.8855; C 0.4039 0.8700 0.1339; C 0.8306 0.7494 0.8868; C 0.4070 0.9087 0.1975; C 0.8232 0.0055 0.0672; C 0.1131 0.9280 0.4506; C 0.9685 0.7100 0.1762; C 0.0568 0.7688 0.9482; C 0.2902 0.8356 0.0718; C 0.8456 0.7910 0.9529; C 0.2972 0.9121 0.2000; C 0.0627 0.8099 0.0128; C 0.1829 0.8429 0.0779; C 0.9647 0.0084 0.1441; C 0.7504 0.9569 0.0190; C 0.9740 0.9221 0.3680; C 0.2181 0.9063 0.4522; C 0.0982 0.7295 0.2167; C 0.8597 0.7431 0.1488; C 0.1233 0.0742 0.1538; C 0.1195 0.0630 0.3071; C 0.5578 0.9326 0.8337; C 0.5297 0.9285 0.9748; C 0.7913 0.8985 0.3815; C 0.7809 0.9867 0.2961; C 0.4283 0.8559 0.5923; C 0.4439 0.9484 0.5323; C 0.1630 0.6511 0.1533; C 0.3425 0.7154 0.2914; C 0.6596 0.6876 0.0038; C 0.6289 0.7586 0.1003; C 0.0340 0.0635 0.1870; C 0.5973 0.9588 0.9350; C 0.8736 0.9450 0.3825; C 0.3628 0.9122 0.5526; C 0.2078 0.6878 0.2466; C 0.7255 0.7166 0.1095; H 0.1640 0.7284 0.8989; H 0.3642 0.7887 0.0026; H 0.9296 0.7049 0.8361; H 0.4880 0.8658 0.1306; H 0.7360 0.7265 0.8388; H 0.4930 0.9362 0.2459; H 0.7665 0.0437 0.0410; H 0.1418 0.9484 0.5215; H 0.9530 0.6659 0.1691; H 0.7638 0.8013 0.9566; H 0.2967 0.9417 0.2504; H 0.0648 0.0739 0.0679; H 0.1742 0.1141 0.1833; H 0.2013 0.0423 0.1865; H 0.0561 0.0592 0.3327; H 0.1799 0.1005 0.3410; H 0.1889 0.0279 0.3391; H 0.5945 0.9565 0.7981; H 0.4472 0.9290 0.7762; H 0.6017 0.8914 0.8503; H 0.5571 0.9469 0.0477; H 0.5631 0.8857 0.9914; H 0.4187 0.9298 0.9157; H 0.8571 0.8682 0.4431; H 0.7325 0.8774 0.3050; H 0.7208 0.9145 0.3947; H 0.7283 0.9674 0.2185; H 0.8382 0.0218 0.2993; H 0.7049 0.0020 0.3038; H 0.3763 0.8305 0.6137; H 0.5353 0.8597 0.6617; H 0.4230 0.8348 0.5299; H 0.5491 0.9526 0.6041; H 0.3992 0.9894 0.5061; H 0.4457 0.9302 0.4708; H 0.0703 0.6281 0.1232; H 0.2430 0.6214 0.1768; H 0.1439 0.6754 0.0881; H 0.3744 0.7429 0.3566; H 0.3341 0.7403 0.2308; H 0.4217 0.6845 0.3193; H 0.7269 0.6569 0.0085; H 0.6335 0.7175 0.9428; H 0.5652 0.6672 0.9775; H 0.6776 0.7826 0.1725; H 0.5400 0.7379 0.0837; H 0.5953 0.7876 0.0365; H 0.9560 0.0957 0.1540; H 0.5646 0.0018 0.9199; H 0.9310 0.9652 0.4598; H 0.3592 0.9320 0.6118; H 0.2208 0.6615 0.3082; H 0.7490 0.6853 0.1680"}, "gas": {"La(C9H15O2)3(phen)": {"search": "The learned potential OrbMol-v2 relaxed 40 shaken starts, with any groups turned, and no other isomer tried. DFT relaxed the shape that it has in the crystal's start, and the potential's lowest. They ended within 0.3 kJ/mol.", "ligand_atoms_at_bonding_distance": "La has 2 N and 6 O", "dipole_D": 6.51, "structure_Å": "La -0.269 0.135 -0.126; O 0.027 2.201 1.167; O 0.815 1.823 -1.521; O -2.297 1.192 -0.926; O -2.057 -0.147 1.542; O -0.165 -2.323 0.163; O -0.323 -0.987 -2.307; N 2.349 -0.662 -0.434; N 1.257 -0.485 2.064; C 4.939 -2.432 1.572; C 4.398 -2.333 2.821; C 4.799 -1.940 -0.873; C 2.552 -1.543 4.306; C 4.102 -1.370 -1.919; C 1.340 -0.893 4.431; C 0.298 3.903 -0.479; C -4.010 0.932 0.703; C 0.030 -3.320 -1.992; C 4.273 -1.871 0.436; C 3.148 -1.669 3.032; C 2.873 -0.736 -1.652; C 0.723 -0.378 3.275; C 3.026 -1.210 0.605; C 2.451 -1.110 1.926; C 0.022 3.432 0.822; C 0.694 3.096 -1.564; C -3.487 1.411 -0.515; C -3.287 0.185 1.653; C 0.011 -3.345 -0.581; C -0.176 -2.167 -2.775; C 0.761 4.351 3.029; C -1.701 4.139 2.486; C 2.437 3.420 -3.339; C -0.014 3.258 -3.948; C -4.356 1.707 -2.849; C -3.828 3.713 -1.399; C -3.786 -1.756 3.166; C -3.464 0.567 4.120; C 1.438 -4.615 1.036; C -1.062 -4.987 0.972; C 0.881 -1.473 -4.938; C -1.618 -1.819 -4.785; C -0.303 4.434 1.925; C 1.003 3.751 -2.907; C -4.360 2.270 -1.423; C -3.992 -0.255 2.934; C 0.192 -4.678 0.142; C -0.244 -2.296 -4.294; H 5.894 -2.940 1.418; H 4.913 -2.761 3.685; H 5.755 -2.444 -1.041; H 3.059 -1.963 5.179; H 4.482 -1.403 -2.941; H 0.854 -0.778 5.401; H 0.248 4.981 -0.645; H -5.053 1.161 0.929; H 0.159 -4.270 -2.513; H 2.289 -0.270 -2.451; H -0.247 0.126 3.325; H 1.763 4.589 2.640; H 0.530 5.055 3.843; H 0.789 3.332 3.445; H -2.472 4.212 1.704; H -1.953 4.848 3.291; H -1.731 3.117 2.894; H 2.558 2.330 -3.434; H 3.172 3.784 -2.604; H 2.663 3.882 -4.313; H -1.043 3.526 -3.662; H 0.038 2.161 -4.033; H 0.198 3.700 -4.935; H -4.758 0.681 -2.876; H -3.328 1.678 -3.240; H -4.969 2.335 -3.514; H -2.774 3.731 -1.716; H -3.887 4.145 -0.388; H -4.412 4.351 -2.082; H -4.194 -2.349 2.333; H -4.283 -2.076 4.095; H -2.711 -1.982 3.244; H -3.971 0.272 5.052; H -3.621 1.645 3.966; H -2.383 0.394 4.250; H 2.345 -4.397 0.450; H 1.588 -5.573 1.559; H 1.316 -3.823 1.791; H -0.942 -5.935 1.518; H -1.955 -5.068 0.333; H -1.236 -4.180 1.700; H 1.874 -1.837 -4.625; H 0.788 -0.416 -4.643; H 0.826 -1.534 -6.036; H -2.430 -2.424 -4.350; H -1.684 -1.891 -5.882; H -1.778 -0.771 -4.489; H -0.292 5.449 1.490; H 0.903 4.844 -2.793; H -5.390 2.262 -1.028; H -5.071 -0.049 2.820; H 0.331 -5.470 -0.615; H -0.111 -3.359 -4.561"}}}, "run_times": ["r²SCAN single point on a molecule, to choose its spin, in VASP (101 atoms): 189 s on 32 vCPUs (AMD EPYC).", "rev-vdW-DF2 relaxation of a crystal and its cell in VASP, 2 runs (404 atoms): 10,382 to 11,151 s each on 32 vCPUs (Intel Xeon).", "single points on a crystal, up to r²SCAN+rVV10, in VASP (404 atoms): 11,609 s on 32 vCPUs (AMD EPYC).", "rev-vdW-DF2 single point on a molecule in its crystal's shape, in VASP (101 atoms): 417 s on 32 vCPUs (AMD EPYC).", "a search of a molecule's shapes, with the learned potential OrbMol-v2 (101 atoms): 872 s on 8 vCPUs (AMD EPYC).", "rev-vdW-DF2 relaxation of a molecule in VASP, 2 runs (101 atoms): 3,876 to 10,363 s each on 32 vCPUs (AMD EPYC).", "single points on a molecule, up to r²SCAN+rVV10, in VASP (101 atoms): 1,687 s on 32 vCPUs (AMD EPYC).", "single points on a molecule, up to PBE0, in VASP (101 atoms): 4,198 s on 32 vCPUs (AMD EPYC)."]}